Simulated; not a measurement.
{"formula": "YScAl", "space_group": "P-62m", "property": "relaxed structure and formation energy", "method": {"name": "r²SCAN", "program": "dft", "known_error": "On alloys and other crystals with few anions or none in our tests, it missed measured formation enthalpies by 0.05 eV per atom and volumes by 1.5% on average. Its competing phases and elements may have used any of our builds. Put on one zero, their energies agreed within 0.13 meV per atom in nine of ten, but about one magnetic run in fifty ended in another state."}, "notes": ["A learned potential took the relaxation's first steps, and DFT finished it. No distortion of lower symmetry was looked for, except any that an order of spins or orbitals brings, so the crystal may be unstable against one.", "The hull is built from a list of measured and predicted phases of these elements, in the same method. Most of those were relaxed by a learned potential and then loosely by DFT, which in a few left the potential's cell as it was.", "In our tests the cohesive energies of 22 transition metals missed by 0.4 eV per atom on average, and a compound carries its elements' errors in proportion.", "The states at the Fermi level are averaged over about 0.1 eV.", "A label such as Al1 counts that element's sites, in the structure's order.", "The formation energy is relative to hcp Y (ferromagnetic in r²SCAN, unlike the real metal; the moments lower that metal by about 40 meV per Y atom), hcp Sc (ferromagnetic in r²SCAN, unlike the real metal; the moments lower that metal by about 40 meV per Sc atom) and fcc Al.", "r²SCAN can give a metal moments that are too large, or that the real one lacks, and can choose the wrong order."], "values": {"formation_energy_eV_per_atom": -0.335, "energy_above_hull_meV_per_atom": 21, "cohesive_energy_eV_per_atom": 4.25, "band_gap_eV": 0.0, "states_at_fermi_level_per_eV_per_atom": 0.75, "unenhanced_sommerfeld_coefficient_mJ_per_K2_per_mol_of_atoms": 1.76, "density_g_per_cm3": 3.56, "volume_Å3_per_atom": 24.99, "magnetic_order": "ferromagnetic", "kind_of_order_is_decided_in_this_method": true, "net_moment_μB_per_formula_unit": 1.48, "dimensions_of_bonding": 3, "is_polar": false, "nearest_neighbours_Å": {"Sc–Al": 2.88, "Y–Al": 3.17}, "neighbours": {"Y": "5 Al (4 at 3.17 and 1 at 3.25 Å) and 6 Sc (2 at 3.40 and 4 at 3.46 Å)", "Sc": "4 Al (2 at 2.88 and 2 at 3.06 Å), 6 Y (2 at 3.40 and 4 at 3.46 Å) and 2 Sc at 3.68 Å", "Al1": "6 Sc at 2.88 Å and 3 Y at 3.25 Å", "Al2": "3 Sc at 3.06 Å and 6 Y at 3.17 Å"}, "shortest_distances_of_other_pairs_Å": {"Y–Y": 3.9, "Al–Al": 3.9}, "lowest_mixture_of_other_formulas": [{"formula": "Sc2Al", "space_group": "P6_3/mmc", "share_of_atoms": 0.5, "formation_energy_eV_per_atom": -0.376, "structure_is_from": "the Materials Project"}, {"formula": "Y2Al", "space_group": "Pnma", "share_of_atoms": 0.5, "formation_energy_eV_per_atom": -0.336, "structure_is_from": "the Materials Project"}], "energy_above_that_mixture_meV_per_atom": 21}, "structure": {"cell": {"a": 8.162, "c": 3.899}, "sites": [["Y", "3f", 0.3987, 0, 0], ["Sc", "3g", 0.7396, 0, 0.5], ["Al", "1a", 0, 0, 0], ["Al", "2d", "1/3", "2/3", 0.5]], "relaxed_in": "r²SCAN", "before_relaxation": {"source": "a calculated one from the Alexandria database", "space_group": "P-62m", "cell": {"a": 7.851, "c": 4.243}, "sites": [["Y", "3f", 0.4069, 0, 0], ["Sc", "3g", 0.7478, 0, 0.5], ["Al", "1a", 0, 0, 0], ["Al", "2d", "1/3", "2/3", 0.5]]}}, "notes_on_the_results": {"notes": ["Another structure of this formula, one from Alexandria in space group Cmcm, lies 17 meV per atom above the crystal."]}, "run_times": {"relaxation_and_ground_state": ["The learned potential PET-MAD, first guess at the structure, which DFT may not use (9 atoms): 17 s on 4 vCPUs (Intel Xeon).", "r²SCAN single point, 14 runs: from 14 s (9 atoms, 225 k-points, light settings) to 80 s (9 atoms, 468 k-points, spin-polarised) on 4 vCPUs (Intel Xeon), summing to 9.2 min.", "r²SCAN single point, 7 runs (18 atoms, spin-polarised): from 8 s (5×5×5 k-mesh, light settings) to 2.1 min (162 k-points, light settings) on 16 vCPUs, summing to 7.5 min.", "r²SCAN relaxation, 4 runs (spin-polarised): from 12 s (9 atoms, 250 k-points, 5 steps) to 35 s (18 atoms, 84 k-points, 7 steps) on 16 vCPUs (AMD EPYC), summing to 97 s.", "r²SCAN single point, 2 runs (9 atoms, 225 k-points, spin-polarised, light settings): 4.3 to 10 min each on 4 vCPUs (Intel Xeon).", "r²SCAN single point with band energies (9 atoms, 468 k-points, bands at 108 k-points, spin-polarised): 21 s on 16 vCPUs (Intel Xeon).", "Together these used 4.1 vCPU-hours."]}}